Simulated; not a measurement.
{"formula": "ZrNbO4", "space_group": "Cmmm", "property": "refractive index and optical absorption", "method": {"name": "r²SCAN by independent particles, moved to HSE06's gap, without excitons, local fields, phonons or spin–orbit coupling", "program": "dft", "known_error": "We have no test on magnets, and in our tests on 54 other crystals with direct gaps over 1.2 eV, it missed the refractive index measured below the gap by 3% on average."}, "notes": ["The onsets share the error of HSE06's gap. In our one test on a magnet of a 4d or 5d metal HSE06's gap was about 2 eV wider than the measured one, and in 44 magnetic insulators of 3d metals it missed by 0.7 eV on average.", "The remaining notes are on the crystal's structure and ground state.", "r²SCAN can choose the wrong magnetic order, or give one to a crystal that really has none."], "caution": "Some of these results are doubtful; see the notes after them.", "structure": {"cell": {"a": 6.793, "b": 6.861, "c": 3.2}, "sites": [["Zr", "2a", 0, 0, 0], ["Nb", "2c", 0.5, 0, 0.5], ["O", "4h", 0.1993, 0, 0.5], ["O", "4i", 0, 0.3077, 0]], "relaxed_in": "r²SCAN", "starting_structure": "a calculated one from the Alexandria database"}, "values": {"refractive_index_at_long_wavelengths": 2.82, "electronic_permittivity": 8.18, "refractive_index_at_589_nm": 2.24, "refractive_index_at_589_nm_by_polarisation": {"along a": 3.46, "along b": 2.43, "along c": 0.83}, "birefringence_at_long_wavelengths": 1.048, "birefringence_at_589_nm": 2.631, "abbe_number": null, "onset_of_direct_absorption_at_1_per_μm_eV": 1.59, "onset_above_band_gap_eV": 0.25, "onset_of_direct_absorption_at_10_per_μm_eV": 1.59, "direct_absorption_at_589_nm_per_μm": 22, "efficiency_of_an_ideal_solar_cell_0.5_μm_thick_by_direct_absorption_percent": 24.6}, "ground_state": {"method": "r²SCAN", "program": "dft", "energy_above_hull_meV_per_atom": 105, "magnetic_order": "antiferromagnetic"}, "notes_on_the_results": {"notes": ["Every transition is moved up by 1.17 eV, which makes the least direct gap 1.59 eV, as in HSE06. The band gap in HSE06 is 1.34 eV, and without phonons nothing is absorbed between the two.", "The transition across r²SCAN's least direct gap is weak: its Kane energy 2|p|²/m is 0.18 eV, as a mean over polarisations (0.01 along a, 0.01 along b and 0.51 along c). No transition at that point up to 3.0 eV higher has a mean Kane energy of 1 eV. But absorption is strong just above that gap, so the transition across the least direct gap doesn't describe the edge.", "Up to 9 eV, the mean ε₂, smoothed by 0.1 eV, has peaks of 19 at 1.7 eV, 6.3 at 2.3 eV, 1.2 at 3.6 eV and 6.2 at 6.5 eV.", "Light of 589 nm lies above the direct gap, so the index there is the real part of a complex one, which we haven't tested and which can change fast with the wavelength. The mean index doesn't rise from 656 nm to 486, where it is 2.57 and 0.97, so it has no Abbe number.", "The mean indices, the absorption, its onsets and the efficiency are from n and k averaged over the three principal polarisations, whose permittivities are the eigenvalues of the complex tensor. The electronic permittivity is the mean of those eigenvalues in the static limit, and so needn't be the mean index squared. At 589 nm the three polarisations have indices of 0.83, 2.44 and 3.45, and coefficients 4πk/λ of 56, 3.7 and 6.7 per μm. Where the polarisations differ much, a real film or powder can be far from their mean, depending on its grains' size and orientation. For the first polarisation, ε₁ is negative, and a flat face would reflect 68% of the light, so the coefficient says how fast light dies away inside the crystal, and not how much of a beam is absorbed. Strong transitions at lower photon energies push at least one polarisation's ε₁ near or below zero there. Local fields and those transitions' lifetimes would move and weaken that resonance, so the values at this wavelength are only rough.", "Sunlight (AM1.5G) offers 34.9 mA/cm² above the band gap of 1.34 eV, of which a film 500 nm thick on a mirror, with no reflection at its front, absorbs 25.7 by direct transitions. With only the radiative loss of a perfect absorber with that gap, a film's efficiency would be 24.6%. That is as uncertain as the absorption near the edge.", "The shift exceeds the gap that it corrects, so the strength of the absorption near the edge is uncertain. Where that absorption is strong, the index is uncertain too, even at long wavelengths. In a magnet one shift for all transitions is crude, and those within an ion's own shell, which colour many such crystals, are missing. Its magnetic order, with its orbitals, has less symmetry than the given structure, and so adds to any difference between polarisations. Domains, or warmth, would average that part out.", "The order of its spins splits polarisations that the given structure makes alike, so the spread of the onsets is unsure, and the birefringence may owe something to that order.", "HSE06 can hold up moments and open a false gap in a compound of a 4d or 5d metal that is really a metal, as many ruthenates and molybdates are.", "The remaining notes are on the crystal's structure and ground state.", "Another structure of this formula, one from the Materials Project in space group C2/c, lies 26 meV per atom below the crystal.", "In its magnetic order, a distortion strains the crystal by up to 0.8% and shifts atoms by up to 0.05 Å, which is averaged out in the structure that is given.", "Without a U, the gap in r²SCAN of a compound with moments on an open d shell can be several times too narrow."]}, "run_times": {"this_property": ["HSE06 single point with band energies (12 atoms, 70 k-points, bands at 11 k-points, spin-polarised): 58 s on 16 vCPUs (Intel Xeon).", "r²SCAN single point with independent-particle optics (12 atoms, 576 k-points, 144-point k-mesh for the optics, 103 bands, k·p interpolation between the k-points, spin-polarised): 61 s on 16 vCPUs (Intel Xeon).", "r²SCAN single point with independent-particle optics (12 atoms, 576 k-points, 1 k-point for the optics, 35 empty bands, spin-polarised): 40 s on 16 vCPUs (Intel Xeon).", "Together these used 42 vCPU-minutes."]}}